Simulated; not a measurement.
{"formula": "CrSn2V3(PO4)6", "space_group": "P1", "property": "band gap", "method": {"name": "HSE06, without phonons or spin–orbit coupling, but for the values that name the coupling", "program": "dft", "known_error": "In our tests on 44 magnetic insulators of 3d metals, HSE06 missed the measured gap, mostly an edge of absorption, by 0.7 eV on average, and was usually too wide."}, "notes": ["HSE06 can hold up moments and open a false gap in a compound that is really a metal, as many with one d electron or a mixed valence are.", "That is with the moments along c, and is only an estimate, since a magnet's band edges may be other states in the two methods.", "Coordinates of k are in the reciprocal axes of the conventional cell.", "The remaining notes are on the crystal's structure and ground state.", "r²SCAN+U can choose the wrong magnetic order, or give one to a crystal that really has none.", "With a U, an order of the d orbitals can distort a crystal far more than it really does."], "caution": "The crystal's structure or ground state is in some doubt; see the notes after the results.", "structure": {"cell": {"a": 8.318, "b": 8.329, "c": 8.984, "alpha": 62.65, "beta": 62.52, "gamma": 60.16}, "sites": [["Cr", "1a", 0, 0, 0], ["Sn", "1a", 0.3596, 0.3649, 0.9131], ["Sn", "1a", 0.8699, 0.8585, 0.4042], ["V", "1a", 0.1994, 0.202, 0.4017], ["V", "1a", 0.498, 0.4999, 0.5044], ["V", "1a", 0.7019, 0.6998, 0.9019], ["P", "1a", 0.0994, 0.8125, 0.7128], ["P", "1a", 0.3113, 0.5976, 0.2074], ["P", "1a", 0.3767, 0.1002, 0.7107], ["P", "1a", 0.5942, 0.8862, 0.2092], ["P", "1a", 0.8117, 0.3766, 0.7126], ["P", "1a", 0.8846, 0.3103, 0.2117], ["O", "1a", 0.0729, 0.2352, 0.2545], ["O", "1a", 0.1222, 0.82, 0.8686], ["O", "1a", 0.1447, 0.8007, 0.1802], ["O", "1a", 0.1475, 0.967, 0.5416], ["O", "1a", 0.1897, 0.1218, 0.8646], ["O", "1a", 0.2408, 0.4443, 0.239], ["O", "1a", 0.2573, 0.6121, 0.6857], ["O", "1a", 0.3366, 0.5644, 0.3806], ["O", "1a", 0.3386, 0.155, 0.5369], ["O", "1a", 0.443, 0.0783, 0.2418], ["O", "1a", 0.4432, 0.2594, 0.6844], ["O", "1a", 0.4927, 0.592, 0.0521], ["O", "1a", 0.5361, 0.904, 0.7365], ["O", "1a", 0.5597, 0.7201, 0.3813], ["O", "1a", 0.5873, 0.869, 0.0521], ["O", "1a", 0.6098, 0.4448, 0.6888], ["O", "1a", 0.7149, 0.3417, 0.3825], ["O", "1a", 0.7981, 0.8755, 0.1825], ["O", "1a", 0.8152, 0.5317, 0.7538], ["O", "1a", 0.8255, 0.1867, 0.8627], ["O", "1a", 0.8749, 0.4888, 0.0562], ["O", "1a", 0.8763, 0.1431, 0.185], ["O", "1a", 0.9003, 0.8174, 0.7473], ["O", "1a", 0.9645, 0.3566, 0.5356]], "relaxed_in": "r²SCAN+U (U = 1 eV on Cr and 1 eV on V)", "starting_structure": "a calculated one from the Materials Project"}, "values": {"band_gap_eV": 1.49, "gap_type": "direct", "valence_top_at": "zone-boundary point k = (0.5, 0.5, 0)", "conduction_bottom_at": "zone-boundary point k = (0.5, 0.5, 0)", "least_direct_gap_eV": 1.49, "band_gap_with_spin_orbit_eV": 1.49, "sizes_of_the_largest_moments_within_atomic_spheres_μB": {"Cr": 2.41, "V": 1.54}}, "ground_state": {"method": "r²SCAN+U", "program": "dft", "energy_above_hull_meV_per_atom": 54, "band_gap_eV": 0.37, "band_gap_with_spin_orbit_eV": 0.36, "magnetic_order": "ferromagnetic", "kind_of_order_is_decided_in_this_method": false}, "notes_on_the_results": {"notes": ["Both edges belong to the majority spin.", "The valence bands are as high at the zone-boundary point k = (0.5, 0, 0), to within 0.01 eV.", "Spin–orbit coupling doesn't change the gap in r²SCAN+U on this structure, and so is taken not to change HSE06's.", "The remaining notes are on the crystal's structure and ground state.", "The crystal's relaxation began in space group R3 with 36 atoms in the primitive cell, and didn't keep that symmetry.", "The magnetic order is undecided, since the lowest states are too close to rank with confidence."]}, "run_times": {"this_property": ["HSE06 single point with band energies (36 atoms, 3×3×3 k-mesh, bands at 11 k-points, spin-polarised): 3.6 min on 32 vCPUs (AMD EPYC)."]}}